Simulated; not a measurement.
{"formula": "TbTmMgS4", "space_group": "Imma", "property": "effective masses", "method": {"name": "r²SCAN without spin–orbit coupling or phonons, as the bare bands' conductivity masses, averaged over each edge's carriers at 300 K", "program": "Our DFT code and BoltzTraP2 26.3.1", "known_error": "We have no test with 4f electrons in the core, and in our tests against HSE06 with spin–orbit coupling, r²SCAN's mean masses were 8% off for the electrons of 12 semiconductors and 13% off for the holes of nine, which were mostly too light."}, "notes": ["A carrier's mass is the harmonic mean over directions.", "The distance to the next band is the least at one k-point, among the states within 0.1 eV of the edge.", "Real 4f levels, which are left out, can lie within the gap, and then take the place of a band edge.", "The remaining notes are on the crystal's structure and ground state.", "Tb and Tm are calculated as trivalent, with their 4f electrons held in the core, so those moments and levels are left out. Their PAW files are pslibrary's, regenerated with an added f projector that was set by agreement with VASP.", "Tm's empty 4f level may really lie below the conduction band, and narrow the gap.", "The gap in r²SCAN is usually too narrow, unless a real 4f level lies inside it."], "values": {"electron_mass_mₑ": 0.47, "electron_masses_by_direction_mₑ": {"along a": 0.45, "along c": 0.47, "along b": 0.48}, "electron_density_of_states_mass_mₑ": 0.45, "effective_density_of_conduction_states_at_300_K_per_cm3": 7.6e+18, "conduction_bottom_at": "Γ", "distance_to_the_next_conduction_band_eV": 0.41, "hole_mass_mₑ": 1.2, "hole_masses_by_direction_mₑ": {"along b": 1.2, "along c": 1.2, "along a": 1.3}, "hole_density_of_states_mass_mₑ": 2.7, "effective_density_of_valence_states_at_300_K_per_cm3": 1.1e+20, "valence_top_at": "Γ", "distance_to_the_next_valence_band_eV": 0.0}, "structure": {"cell": {"a": 7.82, "b": 7.862, "c": 11.091}, "sites": [["Tb", "4a", 0, 0, 0], ["Tm", "4c", 0.25, 0.25, 0.25], ["Mg", "4e", 0, 0.25, 0.6251], ["S", "8h", 0, 0.0125, 0.2473], ["S", "8i", 0.2434, 0.25, 0.007]], "relaxed_in": "r²SCAN", "starting_structure": "a calculated one from the Alexandria database"}, "ground_state": {"method": "r²SCAN", "program": "our DFT code", "energy_above_hull_meV_per_atom": 11, "magnetic_order_without_4f_moments": "none"}, "notes_on_the_results": {"notes": ["Three bands meet at the valence top, to within 5 meV."]}, "run_times": {"this_property": ["Our DFT code, r²SCAN single point with band energies (14 atoms, 3×3×3 k-mesh, bands at 38 k-points): 19 s on 4 vCPUs (Intel Xeon).", "Our DFT code, r²SCAN single point with band energies, 5 runs (14 atoms, 3×3×3 k-mesh): from 10 s to 26 s (both of those: bands at 320 k-points) on 16 vCPUs, summing to 76 s.", "BoltzTraP2, band interpolation and Boltzmann transport (14 atoms, 6 bands, 592 irreducible k-points): 16 s on 4 vCPUs (AMD EPYC).", "Together these used 23 vCPU-minutes."]}}